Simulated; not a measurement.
{"fragment": "CH2CNCH2", "formula": "C3H4N", "face": "CoSi₂(111)", "about": "Part of a network of reactions for the thermal atomic layer deposition of CoSi2 on itself. The slab was cut from the crystal at rev-vdW-DF2's lattice (a = 5.349 Å), and is 10.7 Å thick, with its lowest 50% of atoms held and Si outermost. In rev-vdW-DF2 it had the lowest surface energy of 18 endings of 9 low-index faces that aren't polar, each in its smallest cell, at chemical potentials midway between those of the film's equilibria with its two neighbouring solids. In rev-vdW-DF2's tests of this slab with Cl, CO and an adatom, a finer k-mesh than the energies' moved an energy of adsorption by up to 0.02 eV (1.6%), a wider cell (where the site was the same) by 0.01 eV (1.2%), and more held layers by 0.09 eV (7.5%), where the percentages are of those energies' mean size.", "method": "Plane-wave PAW DFT. rev-vdW-DF2 made the structures and vibrations, from starts that learned potentials proposed, and r²SCAN+rVV10, optB88-vdW and RPBE are single points on those structures. optB88-vdW is close kin to rev-vdW-DF2, so their agreement shows little, and RPBE has no dispersion, so it binds large fragments too weakly. A star marks what is adsorbed. Each fragment is alone in its cell on a clean face, where a film that grows is crowded and rough. Energies are electronic, with no zero-point energy unless they say so. The slab is Co36Si72, with its lowest 54 atoms held, in a cell of 1.12 nm² by 27.5 Å, with a dipole correction. Its k-mesh is 2×2 shifted for structures and 3×3 shifted for energies, which are extrapolated from a Gaussian smearing of 0.2 eV. Each energy had a search for lower electronic states. rev-vdW-DF2's also tested for a magnet, and the other methods have spin only where it found one. Free molecules and solids were relaxed in rev-vdW-DF2 too, in cells and meshes of their own, and each method has one cutoff for them and the slab. Atoms count as bonded within 1.22 times the sum of their covalent radii plus 0.1 Å, and hollows of different stacking aren't told apart. Wavenumbers are with the slab held still, so by the reduced mass the stretch of a bond to one of its atoms is too low, by up to about half where that atom is much the lighter.", "search": "The learned potential PET-MAD relaxed 112 starts, which were made by docking it at random sites. It then tried 64 changes to the lowest. Another learned potential relaxed 144 more starts. DFT relaxed 5 of the proposed structures.", "known_errors": ["Against 9 binding energies of H, O and small molecules on Ru, Rh and Ir, derived from measurements, the mean absolute error was 0.33 eV (29% of the mean size) in rev-vdW-DF2, 0.49 (43%) in r²SCAN+rVV10, 0.33 (29%) in optB88-vdW and 0.29 (25%) in RPBE. In rev-vdW-DF2, all of them were too strong. RPBE's error is mostly that of NH₃ and two alkanes, which it binds too weakly or not at all. In rev-vdW-DF2, 7 differences between them of over 0.2 eV (0.61 on average) were 25% off, and 100% had the right sign. So rev-vdW-DF2 missed our pass mark (0.2 eV and 25%, with differences under 50% off and 85% right in sign). Trends between faces are barely tested. No measured case had a halogen, a precursor or a large ligand, or was on Mo or a compound.", "A random 75 early fragments were searched again, about three times as hard and from another seed. In rev-vdW-DF2 that found a state over 0.1 eV lower (3% of a mean formation energy) in 6 of them, by at most 0.8 eV. The larger ones among them had had about 50 to 65 starts on PET-MAD, where later ones have 112."], "formation_energy_eV": {"reaction": "3 CH4(g) + NH3(g) → CH2CNCH2* + 5.5 H2(g)", "rev-vdW-DF2": 4.07, "r²SCAN+rVV10": 4.48, "optB88-vdW": 4.1, "RPBE": 5.48, "range": "1.41 eV, 31% of their mean size (0.41 eV without RPBE)", "signs": "agree"}, "in_rev-vdW-DF2": {"bonded": "C to 1 Co and 1 Si (×2); N to 1 Si; C to 1 Si", "bonds_to_the_slab_Å": {"C1–Co(s)": [2.13], "C1–Si(s)": [2.25], "C4–Si(s)": [1.92], "C4–Co(s)": [2.02], "N5–Si(s)": [1.9], "C6–Si(s)": [2.08]}, "own_bonds_Å": {"C1–H2": 1.1, "C1–H3": 1.1, "C1–C4": 1.46, "C4–N5": 1.41, "N5–C6": 1.43, "C6–H7": 1.1, "C6–H8": 1.1}, "bader_charge_e": -1.83, "bader_charges_e": {"C1": -0.32, "H2": 0.06, "H3": 0.06, "C4": -0.35, "N5": -1.28, "C6": -0.08, "H7": 0.04, "H8": 0.04}, "work_function_eV": {"clean": 5.15, "with_it": 4.62}, "d_band_centre_of_the_bonded_atoms_when_clean_eV": -1.26, "largest_move_of_a_slab_atom_Å": 0.25, "poses_and_their_eV_above_it_on_the_structures_mesh": [["C to 1 Co and 1 Si (×2); N to 1 Si; C to 1 Si", 0.0], ["C to 1 Si (×2); C to 1 Co and 2 Si; N to 1 Si", 0.01], ["C to 1 Si (×2); C to 1 Co", 0.02], ["C to 1 Co and 1 Si (×2); N to 1 Si; C to 1 Si", 0.09], ["C to 1 Si; C to 1 Co and 1 Si; N to 1 Si", 0.23]], "structure_Å": "C1 0.00 0.00 1.48; H2 0.87 0.22 2.11; H3 -0.92 0.53 1.79; C4 -0.23 -1.41 1.20; N5 0.82 -2.32 1.49; C6 0.50 -3.69 1.80; H7 -0.41 -3.76 2.41; H8 1.36 -4.17 2.29; Co(s) 0.21 -0.55 -0.57; Si(s) 0.20 1.66 -0.03; Si(s) -1.76 -1.80 0.11; Si(s) 2.05 -1.90 0.12; Si(s) 0.22 -4.82 0.08"}, "run_times": ["a search for a fragment's poses with the learned potential PET-MAD (116 atoms): 594 s on 16 vCPUs (AMD EPYC).", "relaxations with a learned potential, and not DFT (116 atoms): 29 s on one shared H100.", "rev-vdW-DF2 relaxation of a slab, 6 runs (108 to 116 atoms): 32 to 407 s each on 16 vCPUs (AMD EPYC, Intel Xeon).", "rev-vdW-DF2 single point on a slab, with a search for lower electronic states, 4 runs (108 to 116 atoms): 19 to 415 s each on 16 vCPUs (AMD EPYC, Intel Xeon).", "r²SCAN+rVV10 single point on a slab, with a search for lower electronic states, 2 runs (108 to 116 atoms): 115 to 238 s each on 16 vCPUs (AMD EPYC, Intel Xeon).", "optB88-vdW single point on a slab, with a search for lower electronic states, 2 runs (108 to 116 atoms): 45 to 52 s each on 16 vCPUs (AMD EPYC).", "RPBE single point on a slab, with a search for lower electronic states, 2 runs (108 to 116 atoms): 34 to 41 s each on 16 vCPUs (AMD EPYC).", "rev-vdW-DF2 force constants of an adsorbate by finite differences in the DFT code, 2 runs (116 atoms): 539 to 987 s each on 16 vCPUs (AMD EPYC, Intel Xeon)."]}